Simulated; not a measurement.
{"material": "amorphous SiO₂/largely crystalline HfO₂ with an oxide layer of 50% Mg and 50% U", "family": "dipole layers between amorphous silica and largely crystalline hafnia", "design": {"dopant": "U", "codopant": "Mg", "share": 50}, "added_cations_1e14_per_cm2": {"Mg": 3.63, "U": 3.63}, "method": "Learned potentials made this structure. NEP89 quenched the two films, and PET-MAD relaxed them, and then, with every mass set to 25 u, melted the middle of the stack at 5000 K, held it at 3200 K for 4.5 ps, cooled it to 1400 K in 9 ps and then to 100 K, and relaxed it. r²SCAN at 500 eV (PAW, Γ point, dipole correction) then relaxed it for up to 12 steps, towards 0.12 eV/Å. Atoms tagged 0 stayed where the potentials put them, and those tagged 2 moved as one body. The undoped stacks' and crystalline oxides' values were calculated beforehand in the DFT code, with the same PAW files. A threshold shift is the vacuum step of a blank, which is the same stack with a layer of HfO₂, less this stack's.", "check_against_measurements": "This method missed its check: for six elements, differences between mean shifts were 0.32 V off, where 0.25 was allowed and predicting no change gives 0.44. That supports a large change's direction, and not its size. The other quantities are unchecked. No measured shift was compared for U.", "limits": "There is no silicon channel, gate metal or fixed charge, and the layer was put at the interface by hand. The potentials have no explicit long-range electrostatics. PET-MAD's energies favour large dipoles more than r²SCAN's do, so it probably exaggerates differences between layers. The slab's free faces can set its gap. The melt's height is fixed by an assumed volume for each oxide, which the added thickness mostly repeats.", "note": "This is one small glass. Its step scatters from glass to glass by 0.6 to 1.2 V, depending on the layer, so only the mean of many is a prediction. A state's shares are as the DFT code divides it among the atoms, and another division would give other shares.", "zero_of_the_shifts": "The blank only adds HfO₂ to HfO₂, which should shift nothing, yet its vacuum step lies 0.26 ± 0.05 V from that of the stack with no layer, for an unknown cause. So the zero of these shifts is unsure by about that much, and those from the blank were mostly more negative than the measured ones.", "threshold_shift_of_all_cells_V": {"mean": -0.366, "standard_error": 0.068, "cells": 126, "mean_from_the_stack_with_no_layer": -0.092}, "r2SCAN": {"vacuum_step_hafnia_less_silica_eV": -1.621, "slab_gap_eV": 1.042, "highest_filled_state_shares": {"O": 0.96, "Si": 0.0, "Hf": 0.04, "U": 0.0, "Mg": 0.0}, "lowest_empty_state_shares": {"O": 0.11, "Si": 0.0, "Hf": 0.0, "U": 0.89, "Mg": 0.0}, "threshold_shift_V": 0.519, "largest_force_left_eV_per_angstrom": 0.081, "dopants": {"Mg": {"effective_coordination_number": 3.94, "oxygen_bond_angstrom": 1.97, "share_of_its_oxygens_on_Si": 0.53, "share_of_its_oxygens_on_Hf": 0.4}, "U": {"effective_coordination_number": 5.1, "oxygen_bond_angstrom": 2.036, "share_of_its_oxygens_on_Si": 0.17, "share_of_its_oxygens_on_Hf": 0.56}}, "Si_O_Si_bridges": 43, "oxygens_on_one_Si": 10, "O_O_bonds": 0}, "structure_from_the_learned_potentials": {"cell_angstrom": [10.5, 10.5, 29.0], "elements": "O Si O Si O O Si Si O Si O Si O O O O Si O O O O Si Si O O O Si O O O O O Si O O O O Si O O O O Si O O Si Si Si O O O Si O O Si O O O O O O Si Si O O O O O Si Si Si Si O O O O O Hf O Hf O Hf O O O O Hf O O O Hf O O O Hf Hf O O O O O Hf O O O Hf O O O O O Hf Hf Hf Hf Hf Hf O O Hf O O O O Hf Hf O Hf O O Hf O Hf O O O O Hf Hf Hf O O O O U O O O O O O U Mg O Mg Mg Mg U O O O O O U O O O O", "tags": "110001111000001110101000011001101010100010010100000011001001111111111100121211121111221212211211111221221222122112122122212212122222111122121211111111111111111111111111", "positions_angstrom": [[4.818, 8.523, 12.907], [6.867, 3.56, 10.625], [5.775, 4.204, 5.352], [0.482, 7.724, 5.995], [7.397, 4.171, 7.362], [3.058, 3.625, 9.703], [5.403, 0.061, 10.273], [6.103, 9.607, 13.004], [3.125, 2.767, 16.1], [7.151, 4.893, 5.915], [1.87, 5.605, 8.23], [2.647, 4.184, 8.241], [4.549, 8.046, 6.253], [10.038, 4.964, 7.226], [6.848, 2.556, 9.384], [7.132, 5.062, 10.052], [6.42, 6.495, 9.682], [0.224, 9.252, 5.451], [7.546, 7.676, 9.551], [6.677, 8.81, 7.366], [4.525, 1.383, 9.933], [1.114, 0.074, 5.903], [10.056, 5.0, 5.595], [2.691, 8.866, 8.156], [0.391, 0.531, 7.271], [4.994, 2.496, 13.819], [3.988, 2.728, 10.69], [0.072, 7.45, 7.57], [1.223, 1.496, 5.122], [10.122, 5.986, 9.709], [10.379, 3.56, 10.586], [8.544, 4.627, 5.091], [2.896, 8.998, 9.756], [0.797, 4.043, 5.115], [2.997, 2.332, 11.908], [3.434, 2.932, 5.406], [6.809, 10.289, 9.508], [5.918, 7.465, 6.884], [4.088, 4.281, 7.505], [10.306, 6.548, 5.113], [5.606, 6.772, 11.075], [8.363, 1.619, 7.456], [0.286, 5.98, 8.251], [1.476, 5.369, 11.417], [2.669, 10.062, 5.956], [5.02, 6.9, 12.588], [9.507, 0.617, 8.079], [7.537, 9.067, 8.711], [5.611, 6.534, 8.176], [2.092, 7.518, 5.943], [8.942, 9.605, 8.183], [4.738, 3.371, 6.309], [8.103, 2.825, 11.44], [9.658, 1.276, 9.563], [7.131, 2.637, 7.846], [1.788, 3.089, 7.368], [2.004, 4.055, 14.265], [5.706, 2.26, 7.079], [6.842, 6.506, 5.947], [5.768, 6.273, 13.889], [4.506, 9.263, 9.957], [9.567, 2.19, 10.891], [2.238, 6.732, 11.746], [2.61, 7.526, 10.41], [5.35, 3.508, 11.23], [7.203, 5.366, 17.586], [5.807, 0.191, 11.849], [2.018, 10.104, 10.431], [1.128, 7.662, 14.327], [10.431, 5.108, 11.046], [1.808, 2.898, 5.731], [3.081, 8.616, 6.591], [0.629, 2.912, 19.076], [2.03, 9.019, 23.905], [8.441, 2.603, 18.744], [5.53, 9.017, 23.901], [7.429, 4.259, 13.851], [3.867, 5.981, 19.444], [10.108, 3.327, 13.718], [3.78, 2.62, 23.467], [6.011, 2.75, 19.14], [3.72, 10.031, 19.62], [7.015, 10.181, 18.294], [8.481, 3.238, 15.93], [3.783, 4.089, 22.076], [7.282, 4.088, 22.086], [3.033, 2.417, 14.005], [2.038, 6.576, 23.85], [3.624, 4.326, 18.2], [0.279, 4.092, 22.089], [7.279, 2.615, 23.472], [2.399, 0.546, 13.784], [5.531, 0.014, 20.297], [9.029, 6.575, 23.857], [7.313, 4.439, 19.259], [0.278, 1.101, 19.831], [4.361, 9.318, 16.618], [5.587, 10.27, 14.435], [2.08, 5.276, 20.25], [2.033, 3.768, 23.897], [7.284, 1.363, 21.886], [7.197, 1.119, 19.697], [3.788, 6.617, 21.891], [0.272, 1.366, 21.891], [10.167, 0.614, 18.0], [5.532, 5.206, 22.374], [0.277, 9.338, 22.092], [7.283, 6.616, 21.895], [7.884, 1.222, 14.106], [3.778, 9.337, 22.085], [9.028, 3.766, 23.905], [0.576, 4.932, 19.032], [2.264, 4.706, 16.106], [3.781, 7.868, 23.478], [4.504, 2.629, 17.635], [0.28, 7.871, 23.485], [9.03, 5.207, 22.381], [8.995, 0.298, 20.296], [5.531, 1.323, 23.837], [7.28, 7.868, 23.481], [3.779, 1.362, 21.886], [1.885, 0.011, 20.245], [7.282, 9.335, 22.087], [5.531, 6.573, 23.851], [2.935, 7.798, 17.041], [0.278, 2.619, 23.475], [5.544, 3.983, 16.068], [5.531, 10.451, 22.368], [0.282, 6.618, 21.9], [9.028, 9.019, 23.909], [2.028, 10.455, 22.374], [5.527, 3.765, 23.898], [10.445, 9.928, 16.367], [8.567, 6.37, 15.09], [2.454, 8.283, 15.012], [9.209, 5.088, 19.847], [2.028, 1.327, 23.842], [9.028, 10.455, 22.375], [9.833, 2.504, 17.184], [2.033, 5.208, 22.375], [6.594, 7.904, 15.868], [9.026, 1.324, 23.848], [7.498, 8.909, 13.078], [5.976, 1.464, 16.527], [6.337, 9.883, 16.456], [0.826, 6.207, 14.986], [3.656, 6.112, 15.745], [3.711, 0.985, 18.346], [8.426, 9.695, 16.067], [1.847, 6.188, 17.802], [3.542, 6.276, 12.576], [6.739, 2.628, 14.758], [9.789, 1.397, 13.831], [9.538, 5.56, 12.317], [8.412, 8.272, 14.587], [3.641, 9.629, 14.352], [1.713, 0.733, 11.853], [9.462, 4.896, 14.37], [0.049, 1.273, 15.624], [3.438, 8.117, 19.147], [5.62, 5.291, 20.153], [0.357, 4.245, 16.957], [10.318, 1.296, 12.014], [5.825, 6.003, 16.033], [4.868, 6.724, 17.753], [1.383, 9.016, 17.319], [1.315, 7.666, 12.72], [10.384, 8.679, 14.671]]}, "structure_after_r2SCAN": {"cell_angstrom": [10.5, 10.5, 29.0], "elements": "O Si O Si O O Si Si O Si O Si O O O O Si O O O O Si Si O O O Si O O O O O Si O O O O Si O O O O Si O O Si Si Si O O O Si O O Si O O O O O O Si Si O O O O O Si Si Si Si O O O O O Hf O Hf O Hf O O O O Hf O O O Hf O O O Hf Hf O O O O O Hf O O O Hf O O O O O Hf Hf Hf Hf Hf Hf O O Hf O O O O Hf Hf O Hf O O Hf O Hf O O O O Hf Hf Hf O O O O U O O O O O O U Mg O Mg Mg Mg U O O O O O U O O O O", "tags": "110001111000001110101000011001101010100010010100000011001001111111111100121211121111221212211211111221221222122112122122212212122222111122121211111111111111111111111111", "positions_angstrom": [[4.796, 8.569, 12.906], [6.854, 3.566, 10.617], [5.775, 4.204, 5.352], [0.482, 7.724, 5.995], [7.397, 4.171, 7.362], [3.042, 3.638, 9.712], [5.391, 0.072, 10.247], [6.064, 9.669, 12.996], [3.087, 2.861, 16.092], [7.151, 4.893, 5.915], [1.87, 5.605, 8.23], [2.647, 4.184, 8.241], [4.549, 8.046, 6.253], [10.038, 4.964, 7.226], [6.849, 2.556, 9.383], [7.118, 5.073, 10.063], [6.414, 6.505, 9.678], [0.224, 9.252, 5.451], [7.544, 7.68, 9.556], [6.677, 8.81, 7.366], [4.506, 1.39, 9.906], [1.114, 0.074, 5.903], [10.056, 5.0, 5.595], [2.691, 8.866, 8.156], [0.391, 0.531, 7.271], [4.937, 2.629, 13.848], [3.977, 2.73, 10.674], [0.072, 7.45, 7.57], [1.223, 1.496, 5.122], [10.117, 5.996, 9.71], [10.364, 3.585, 10.62], [8.544, 4.627, 5.091], [2.896, 8.997, 9.752], [0.797, 4.043, 5.115], [2.996, 2.342, 11.908], [3.434, 2.932, 5.406], [6.805, 10.291, 9.506], [5.918, 7.465, 6.884], [4.088, 4.281, 7.505], [10.306, 6.548, 5.113], [5.613, 6.8, 11.087], [8.363, 1.619, 7.456], [0.286, 5.98, 8.251], [1.451, 5.407, 11.465], [2.669, 10.062, 5.956], [5.008, 6.946, 12.58], [9.507, 0.617, 8.079], [7.537, 9.067, 8.711], [5.611, 6.534, 8.176], [2.092, 7.518, 5.943], [8.942, 9.605, 8.183], [4.738, 3.371, 6.309], [8.086, 2.828, 11.44], [9.667, 1.291, 9.563], [7.131, 2.637, 7.846], [1.788, 3.089, 7.368], [1.946, 4.137, 14.265], [5.706, 2.26, 7.079], [6.842, 6.506, 5.947], [5.754, 6.358, 13.912], [4.506, 9.262, 9.962], [9.55, 2.209, 10.883], [2.23, 6.769, 11.758], [2.616, 7.523, 10.407], [5.336, 3.507, 11.217], [7.098, 5.464, 17.606], [5.78, 0.235, 11.83], [2.031, 10.093, 10.464], [1.107, 7.756, 14.324], [10.42, 5.138, 11.05], [1.808, 2.898, 5.731], [3.081, 8.616, 6.591], [0.52, 3.04, 19.07], [1.949, 9.152, 23.885], [8.346, 2.733, 18.717], [5.449, 9.15, 23.881], [7.392, 4.303, 13.792], [3.774, 6.114, 19.464], [10.062, 3.401, 13.701], [3.7, 2.753, 23.447], [5.933, 2.877, 19.15], [3.646, 10.154, 19.626], [6.946, 10.292, 18.262], [8.416, 3.368, 15.898], [3.702, 4.222, 22.056], [7.201, 4.221, 22.065], [2.965, 2.5, 13.992], [1.958, 6.709, 23.83], [3.543, 4.454, 18.184], [0.199, 4.225, 22.069], [7.198, 2.748, 23.452], [2.319, 0.625, 13.813], [5.465, 0.138, 20.272], [8.948, 6.708, 23.837], [7.231, 4.555, 19.302], [0.211, 1.219, 19.829], [4.365, 9.437, 16.659], [5.517, 10.372, 14.41], [1.995, 5.392, 20.229], [1.953, 3.901, 23.877], [7.203, 1.496, 21.866], [7.12, 1.234, 19.699], [3.707, 6.75, 21.871], [0.191, 1.499, 21.871], [10.096, 0.734, 17.988], [5.452, 5.34, 22.353], [0.197, 9.471, 22.072], [7.202, 6.749, 21.875], [7.822, 1.286, 14.183], [3.698, 9.47, 22.065], [8.947, 3.9, 23.885], [0.496, 5.062, 19.02], [2.213, 4.781, 16.105], [3.7, 8.002, 23.458], [4.425, 2.746, 17.664], [0.199, 8.004, 23.465], [8.949, 5.34, 22.361], [8.917, 0.442, 20.272], [5.45, 1.456, 23.817], [7.199, 8.001, 23.461], [3.698, 1.496, 21.866], [1.808, 0.128, 20.228], [7.201, 9.468, 22.067], [5.45, 6.706, 23.831], [2.878, 7.911, 17.052], [0.198, 2.752, 23.455], [5.486, 4.077, 16.08], [5.45, 10.584, 22.348], [0.201, 6.751, 21.88], [8.947, 9.152, 23.889], [1.948, 10.588, 22.354], [5.446, 3.898, 23.878], [10.43, 10.07, 16.367], [8.494, 6.435, 15.071], [2.441, 8.356, 15.025], [9.131, 5.207, 19.831], [1.947, 1.46, 23.822], [8.947, 10.588, 22.355], [9.763, 2.626, 17.2], [1.952, 5.341, 22.355], [6.542, 8.002, 15.884], [8.945, 1.458, 23.828], [7.461, 8.985, 13.112], [5.907, 1.574, 16.543], [6.313, 9.994, 16.428], [0.774, 6.308, 14.977], [3.64, 6.184, 15.741], [3.62, 1.108, 18.351], [8.4, 9.759, 16.093], [1.792, 6.323, 17.781], [3.538, 6.31, 12.587], [6.676, 2.725, 14.78], [9.719, 1.468, 13.817], [9.511, 5.614, 12.318], [8.42, 8.349, 14.587], [3.584, 9.71, 14.31], [1.677, 0.756, 11.84], [9.412, 4.969, 14.345], [-0.021, 1.407, 15.616], [3.382, 8.228, 19.149], [5.53, 5.424, 20.139], [0.299, 4.351, 16.934], [10.287, 1.32, 12.024], [5.762, 6.105, 16.055], [4.82, 6.85, 17.744], [1.379, 9.185, 17.316], [1.334, 7.743, 12.724], [10.377, 8.793, 14.671]]}, "run_times": ["melt and quench of 2 cells with the learned potential PET-MAD, 64 runs (168 atoms): 2,465 to 4,937 s each on 4 vCPUs (AMD EPYC, Intel Xeon).", "r²SCAN relaxation, 128 runs (168 atoms): 427 to 2,432 s each on 16 vCPUs (AMD EPYC, Intel Xeon).", "HSE06 single point, 4 runs (168 atoms): 837 to 1,033 s each on 16 vCPUs (AMD EPYC)."]}